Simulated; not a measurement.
{"series": "Defects between the atoms in AlAs, at a charge of +1, as scatterers of heat", "what_changes": "the guest", "about": "These values are gathered from the members' own records, and the series may have further members that aren't given here. A pair of members is compared in the methods that have both. The methods disagree on it if two put it in opposite orders, each by more than any stated margin, and it's otherwise too close to tell if one is within that margin. Signs are counted likewise. A percentage is null where the mean size is within the margin. Agreement between methods doesn't show that they're right.", "quantities": [{"quantity": "the thermal resistivity that 1e20 defects per cm³ add at 300 K, in m K/kW", "methods_and_checks": ["Each value is from VASP's force constants in that method, our T-matrix for one defect, and phono3py's Boltzmann equation, with our own sum over the three lowest branches. HSE06 and PBEsol take part of their force constants from r²SCAN, so the three aren't independent. Scattering by free carriers is left out, and for dopants that give them the measured added resistivity is typically four times r²SCAN's. For other impurities r²SCAN's is typically off by a factor of 1.6, either way. Both missed our pass mark of 1.5. Defects nearly always lower the conductivity, so the tally of signs says little here."], "members": [{"member": "H", "note": "It's rough in every method, for a reason that its own record gives.", "r²SCAN": 18.6, "HSE06": 19.9, "PBEsol": 34.2}, {"member": "B", "note": "It's rough in PBEsol, for a reason that its own record gives. ", "r²SCAN": 21.5, "HSE06": 21.7, "PBEsol": 23.4}, {"member": "Cu", "r²SCAN": 20.2, "HSE06": 19.5, "PBEsol": 21.8}], "agreement": {"all methods": {"on_each_member's_sign": {"agree": 3, "disagree": 0}, "on_each_pair's_order": {"agree": 1, "disagree": 2}}, "HSE06 against r²SCAN": {"on_each_member's_sign": {"agree": 3, "disagree": 0}, "on_each_pair's_order": {"agree": 2, "disagree": 1}, "mean_difference": 0.267, "mean_absolute_difference_as_percent_of_the_mean_size": 3.6, "mean_absolute_difference_in_changes_between_members_as_percent_of_their_mean_size": 69.0}, "PBEsol against r²SCAN": {"on_each_member's_sign": {"agree": 3, "disagree": 0}, "on_each_pair's_order": {"agree": 1, "disagree": 2}, "mean_difference": 6.37, "mean_absolute_difference_as_percent_of_the_mean_size": 31.7, "mean_absolute_difference_in_changes_between_members_as_percent_of_their_mean_size": 482.8}}}, {"quantity": "the fall in the conductivity, as a mean over directions, at 300 K with 1e20 defects per cm³, in per cent", "methods_and_checks": ["Each value is from VASP's force constants in that method, our T-matrix for one defect, and phono3py's Boltzmann equation, with our own sum over the three lowest branches. HSE06 and PBEsol take part of their force constants from r²SCAN, so the three aren't independent. Scattering by free carriers is left out, and for dopants that give them the measured added resistivity is typically four times r²SCAN's. For other impurities r²SCAN's is typically off by a factor of 1.6, either way. Both missed our pass mark of 1.5. Defects nearly always lower the conductivity, so the tally of signs says little here."], "members": [{"member": "H", "note": "It's rough in every method, for a reason that its own record gives.", "r²SCAN": 65.0, "HSE06": 66.4, "PBEsol": 70.7}, {"member": "B", "note": "It's rough in PBEsol, for a reason that its own record gives. ", "r²SCAN": 68.3, "HSE06": 68.3, "PBEsol": 62.4}, {"member": "Cu", "r²SCAN": 66.9, "HSE06": 66.0, "PBEsol": 60.6}], "agreement": {"margin": 1.0, "all methods": {"on_each_member's_sign": {"agree": 3, "disagree": 0}, "on_each_pair's_order": {"agree": 1, "disagree": 2}}, "HSE06 against r²SCAN": {"on_each_member's_sign": {"agree": 3, "disagree": 0}, "on_each_pair's_order": {"agree": 2, "disagree": 0, "too_close_to_tell": 1}, "mean_difference": 0.167, "mean_absolute_difference_as_percent_of_the_mean_size": 1.1, "mean_absolute_difference_in_changes_between_members_as_percent_of_their_mean_size": 69.7}, "PBEsol against r²SCAN": {"on_each_member's_sign": {"agree": 3, "disagree": 0}, "on_each_pair's_order": {"agree": 1, "disagree": 2}, "mean_difference": -2.17, "mean_absolute_difference_as_percent_of_the_mean_size": 8.9, "mean_absolute_difference_in_changes_between_members_as_percent_of_their_mean_size": 363.6}}}]}